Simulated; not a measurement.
{"formula": "ZnTe", "space_group": "F-43m", "property": "point defect", "of": {"defect": "Zn vacancy"}, "method": {"name": "r²SCAN+rVV10 supercell at one k-point, searched from several starting structures in PBEsol, corrected for its size, and set against HSE06's band edges", "program": "VASP 6.6.1, with our DFT code for the band edges and the permittivity, and pydefect 0.10.1 for the correction", "known_error": "This sort of defect wasn't checked systematically, but donors' levels deeper than 0.1 eV were 0.4 eV from measured ones on average, and anion vacancies' 0.6 eV, and localised holes were up to 0.8 eV too deep; formation energies were 0.5 eV off for Schottky and Frenkel pairs, nearly all in halides, and a like calculation of neutral oxygen vacancies was 0.8 eV off."}, "notes": ["Charges from +2 to −2 were calculated, in a supercell of 54 atoms whose images lie 12.9 Å apart. There, at one mean-value k-point, away from Γ, VASP relaxed ten defect structures with PBEsol, and then, with r²SCAN+rVV10, the best at each charge that the defect held. A relaxation stops, often at its first step in the second functional, once it is predicted to gain under 4 meV more in the first or 8 meV in the second, and that gain is counted. One that runs out of steps may have up to 50 meV left. The size correction (after Kumagai and Oba) uses a static permittivity of 10.3.", "At a charge of 0 or above, the vacancy's holes can bond the anions around it in many ways. So further starting structures brought those anions together, or moved one towards the empty site. The most promising new structures, if any, were also relaxed in r²SCAN+rVV10, and count where it finds them clearly lower. A still lower one isn't ruled out.", "Only the nearest neighbours are listed, so longer bonds may be left out.", "The remaining notes are on the crystal's structure and ground state.", "The gap in r²SCAN+rVV10 is typically 20 to 30% too narrow, by our tests.", "With spin–orbit coupling a gap in r²SCAN+rVV10 is usually too narrow, so it needn't be nearer the real one than the gap without."], "caution": "Some of these results are doubtful; see the notes after them.", "values": {"host_band_gap_eV": 2.32, "stable_charges": [0, -1, -2], "further_charges_may_be_stable": true, "transition_levels": [{"charges": "0/-1", "above_valence_band_eV": null, "below_conduction_band_eV": null}, {"charges": "-1/-2", "above_valence_band_eV": 0.7, "below_conduction_band_eV": 1.62}], "formation_energy_with_fermi_level_at_valence_band_top_eV": {"+2": 2.19, "0": null, "-1": 1.83, "-2": 2.53}, "formation_energy_with_fermi_level_in_mid_gap_eV": 0.21, "growth_for_these_energies": {"favours_the_defect": "most", "chemical_potentials_from_elements_at_0_K_eV": {"Zn": -1.07}, "in_equilibrium_with": ["elemental Te"]}, "opposite_growth": {"chemical_potentials_from_elements_at_0_K_eV": {"Zn": 0.0}, "in_equilibrium_with": ["elemental Zn"], "adds_to_formation_energy_eV": 1.07}, "unpaired_electrons": {"-1": 1, "-2": 0}}, "structure": {"cell": {"a": 6.082}, "sites": [["Zn", "4a", 0, 0, 0], ["Te", "4c", 0.25, 0.25, 0.25]], "relaxed_in": "r²SCAN+rVV10", "starting_structure": "a calculated one from the Materials Project"}, "ground_state": {"method": "r²SCAN+rVV10", "program": "our DFT code", "energy_above_hull_meV_per_atom": 0, "magnetic_order": "none"}, "notes_on_the_results": {"notes": ["Aligned by the mean electrostatic potential, HSE06's valence-band top lies 0.26 eV below r²SCAN+rVV10's, and its conduction-band bottom 0.22 eV above r²SCAN+rVV10's, whose gap is 1.84 eV with the supercell's settings. These values leave out spin–orbit coupling, which narrows the ground state's gap by 0.28 eV. Unless it is said below, a deep level stays put while those edges move, so its depth changes by that edge's shift.", "The level (0/−1) isn't given: a further hole may well be held like the one before it, but this method can't show how deeply. At the level (−1/−2) the hole is localised on and around one Te (one with 3 Zn neighbours), though it is at the point of spreading. Its energy is taken from the orbital that it empties, in the distorted cell with that orbital filled, since r²SCAN would spread it out, and moves with the valence-band top from r²SCAN to HSE06. In our tests holes that spread this far over their neighbours came out 0.2 to 0.3 eV too deep in a cell of the usual size. It isn't known whether the defect can turn positive.", "At a charge of −2, its 4 nearest Te (at first 2.63 Å away) move about 0.15 Å inwards. At a charge of −1 the defect has the localised hole. 36% of its orbital is on one Te, with 25% in all on two more Te, up to 4.4 Å away. The first Te's 3 bonds to Zn, of 2.58 Å, lengthen by between 0.03 and 0.06 Å. The Te moves 0.28 Å relative to those neighbours.", "At a charge of +2 it or the atoms near it can rearrange, but the best such structure that was found misses being stable by 0.43 eV where it comes nearest: one Te atom nearby moves 3.1 Å, into the empty site, and then has 3 Te at 2.87 to 2.92 Å.", "The following capture's numbers are only for information, and aren't settled, since the carrier is loosely trapped, and in GaN such a one's emission came out 0.8 eV too low. At a charge of −1 the defect can capture an electron from the conduction-band bottom, which frees 1.62 eV. The atoms then move, by 4.2 amu^½ Å in mass-weighted distance, and give 0.31 eV to phonons, so the emission peaks at 1.31 eV. Of that relaxation, 0.07 eV is the correction for the cell's size, mostly for the ions' polarisation beyond it. The motion and its forces are only those within the cell. By the forces that set off that motion, the phonons' mean energy is 14 meV, and so the Huang–Rhys factor is 21. That makes the band 0.16 eV wide at half its height in the cold, and 0.30 eV at 300 K. The two states' parabolas cross 1.4 eV up, which is the classical barrier to capture without light. Any error in HSE06's gap passes into these energies.", "These further numbers aren't settled. By r²SCAN+rVV10's own states, at +2, +1 and −2, without the trapped one, (+2/−2) lies 0.09 eV above the valence-band top.", "These numbers aren't settled, and are only for information. With the Fermi level at the valence-band top, the formation energy came out at 1.76 eV or less at a charge of 0. A bound isn't a run's energy, but that of the next charge with a weakly bound carrier added.", "With the Fermi level at the valence-band top, the formation energy is 3.02 eV at a charge of +1. By these runs that charge is never stable, and in a larger cell the defect may not keep it.", "With the Fermi level less than 1.05 eV below the conduction-band bottom its energy is below zero, so it would form until it had pushed the Fermi level back.", "The remaining notes are on the crystal's structure and ground state.", "The crystal's relaxation began in space group P3_1 with 6 atoms in the primitive cell, and ended within 0.03 Å of the higher symmetry of space group F-43m."]}, "run_times": {"this_property": ["Our DFT code, r²SCAN single point, 2 runs (2 atoms): 4 s (6×6×6 k-mesh) and 6 s (9×9×9 k-mesh) on 4 vCPUs.", "Our DFT code, r²SCAN single point with band energies, 3 runs (2 atoms): from 5 s (7×7×7 k-mesh, bands at 4 k-points) to 7 s (6×6×6 k-mesh, bands at 45 k-points) on 4 vCPUs (AMD EPYC), summing to 18 s.", "Our DFT code, HSE06 single point with band energies (2 atoms, 6×6×6 k-mesh, bands at 3 k-points): 13 s on 16 vCPUs (AMD EPYC).", "Our DFT code, r²SCAN DFPT Γ-point phonons, permittivity and Born charges with their ground state (2 atoms, 7×7×7 k-mesh, further k-points of its own for the field's response): 16 s on 4 vCPUs (AMD EPYC).", "pydefect, finite-size charge corrections, 11 runs: 2 s each on 4 vCPUs, summing to 22 s.", "Its runs, timed or not, include those on the perfect crystal, and any on an element, but not those behind its hull of competing phases."]}}